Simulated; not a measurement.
{"formula": "BaSnO3", "space_group": "Pm-3m", "property": "the elastic constants, and the bulk, shear and Young's moduli, in a hybrid", "method": {"name": "small strains in a hybrid, starting from the crystal as relaxed in r²SCANh", "program": "dft", "run_in": "r²SCANh", "as_run": ["The DFT code strained the relaxed crystal in r²SCANh. Its stresses are corrected for a coarse k-mesh by runs of r²SCAN."], "in_general": "The crystal is strained slightly along each independent direction, in the hybrid that relaxed it and its own magnetic order. Each cell's atoms are relaxed on a coarse k-mesh, and r²SCAN's change of stress on a fine one corrects for that, except in a magnetic or correlated insulator, or where a strain nearly closes r²SCAN's gap. The moduli are Hill's means at 0 K. The DFT code relaxes the crystal and each strained cell's atoms, and gives the stresses. Our own scripts combine them and fit the constants."}, "notes": ["The DFT code strained the relaxed crystal in r²SCANh. Its stresses are corrected for a coarse k-mesh by runs of r²SCAN."], "structure": {"cell": {"a": 4.118}, "sites": [["Ba", "1a", 0, 0, 0], ["Sn", "1b", 0.5, 0.5, 0.5], ["O", "3c", 0, 0.5, 0.5]], "relaxed_in": "r²SCANh", "starting_structure": "a measured one from the Crystallography Open Database"}, "values": {"bulk_modulus_in_GPa": 165, "shear_modulus_in_GPa": 106, "Young's_modulus_in_GPa": 262}, "notes_on_the_results": {"notes": ["Elastic constants in GPa (atoms relaxed under strains of about 1%): C₁₁ = 304, C₁₂ = 96.2, C₄₄ = 108.", "A polycrystal, by Hill's mean: bulk modulus 165 GPa, shear modulus 106 GPa, Young's modulus 262 GPa, Poisson's ratio 0.24.", "Held at the hybrid's lattice and not its own, and with its atoms relaxed, r²SCAN gives a bulk modulus of 166 GPa and a shear modulus of 105 GPa."]}, "run_times": {"this_calculation": ["r²SCAN relaxation in a fixed cell for the elastic constants, 3 runs (5 atoms, 256 k-points, 1 step): 3 to 5 s each on 4 vCPUs (AMD EPYC), summing to 13 s.", "r²SCANh relaxation in a fixed cell for the elastic constants, 2 runs (5 atoms, 5×5×5 k-mesh, 1 step): 17 to 18 s each on 16 vCPUs (AMD EPYC).", "r²SCAN single point for the elastic constants, 4 runs (5 atoms): from 2 s (5×5×5 k-mesh) to 2 s (256 k-points) on 4 vCPUs (AMD EPYC), summing to 8 s.", "Together these used 11 vCPU-minutes."]}}